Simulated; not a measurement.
{"formula": "Sc3PSe2", "space_group": "C2/m", "property": "plasma frequency and Fermi velocity", "method": {"name": "r²SCAN", "program": "The DFT code and BoltzTraP2 26.3.1", "known_error": "In our tests on 28 metals, its plasma frequencies missed the measured ones by 13% in the median and were mostly too high, most of all in the magnets Fe and FeSn, at 1.7 and 2.6 times the measured."}, "notes": ["BoltzTraP2 interpolated the bands from 1880 irreducible k-points. The sums over the Fermi surface are at 300 K, without spin–orbit coupling. The plasma frequency is Drude's, unscreened. All electrons are taken to have one mean free path λ, which isn't calculated. Correlations that make electrons heavier are left out."], "values": {"plasma_frequency_eV": 3.64, "rms_fermi_velocity_1e5_m_per_s": 4.61, "resistivity_times_mean_free_path_1e-16_ohm_m2": 18.0, "lowest_plasma_frequency_eV": 3.05, "highest_plasma_frequency_eV": 3.94, "resistivity_times_mean_free_path_along_best_axis_1e-16_ohm_m2": 15.5, "resistivity_times_mean_free_path_along_worst_axis_1e-16_ohm_m2": 24.1}, "structure": {"cell": {"a": 6.616, "b": 11.453, "c": 6.678, "beta": 109.31}, "sites": [["Sc", "4i", 0.2742, 0, 0.7706], ["Sc", "8j", 0.2477, 0.3249, 0.7705], ["P", "4g", 0, 0.3329, 0], ["Se", "2a", 0, 0, 0], ["Se", "2d", 0, 0.5, 0.5], ["Se", "4h", 0, 0.1629, 0.5]], "relaxed_in": "r²SCAN", "starting_structure": "a calculated one from the Alexandria database"}, "ground_state": {"method": "r²SCAN", "program": "dft", "energy_above_hull_meV_per_atom": 1, "magnetic_order": "none"}, "notes_on_the_results": {"notes": ["The plasma frequency is 3.94 eV along b, 3.85 at 4° from the normal to the bc plane and 3.05 at 4° from c, with a root mean square of 3.64. On their own k-mesh, these sums have 0.47 states per eV and atom at the Fermi level.", "The resistivity times λ is 15.5 × 10⁻¹⁶ Ω m² along b, 16.6 at 2° from the normal to the bc plane and 24.1 at 2° from c, with a harmonic mean of 18.0."]}, "run_times": {"this_property": ["r²SCAN single point with band energies, 7 runs (12 atoms, 192 k-points): from 15 s (bands at 94 k-points) to 59 s (bands at 1,880 k-points) on 16 vCPUs (AMD EPYC), summing to 3.2 min.", "BoltzTraP2, band interpolation and Boltzmann transport, 4 runs (12 atoms, 5 bands): from 3 s (94 irreducible k-points) to 23 s (1,880 irreducible k-points) on 4 vCPUs (AMD EPYC), summing to 36 s.", "Together these used 54 vCPU-minutes."]}}